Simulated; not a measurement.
{"formula": "HgCdTe2", "space_group": "Cm", "property": "surface energy and band edges", "of": {"face": "(3 0 -1)", "terminations": ["half a plane of HgCdTe2, with HgCdTe2 at 2.30 Å beneath it as cut", "half a plane of HgCdTe2, with HgCdTe2 at 2.30 Å beneath it as cut"]}, "method": {"name": "r²SCAN+rVV10 on a slab, with HSE06 for the band edges that are marked so", "program": "dft", "known_error": "In our tests on ten faces, ionisation energies were on average 0.4 eV off in HSE06 and 0.8 in r²SCAN, and up to 1.1 and 1.7 too low (MgO), and seven faces' affinities 0.3 and 0.4 eV off on average, and up to 0.9 and 1.2; the surface energy is untested."}, "notes": ["The band edges are the crystal's own, and leave out the face's states in the gap, which either side may hold.", "The cut leaves half of one plane on each side, and a face that ends in a whole plane can have very different values.", "The cut breaks 4.2 Hg–Te (2.83 Å) and 2.5 Cd–Te (2.82 Å) bonds per nm², for the two new faces together.", "The slab's two sides end in the same planes, but their atoms may lie differently, so its energy and stress are their means, and any pair of numbers has one for each.", "The slab is bare and stoichiometric. A learned potential (PET-OMat) chose its cut and starting positions, from which r²SCAN+rVV10 relaxed it, with its middle held. A reconstruction may have been missed.", "The remaining notes are on the crystal's structure and ground state.", "The ground state's two gaps alone don't show whether spin–orbit coupling has inverted the bands.", "With spin–orbit coupling a gap in r²SCAN+rVV10 is usually too narrow, unless the bands are inverted, so it needn't be nearer the real one than the gap without."], "caution": "Some of these results are doubtful; see the notes after them.", "values": {"mean_surface_energy_J_per_m2": 0.36, "ionisation_energy_eV": [5.36, 5.32], "electron_affinity_eV": [5.05, 5.0], "ionisation_energy_hse06_eV": [5.59, 5.54], "electron_affinity_hse06_eV": [4.87, 4.82], "filled_surface_states_above_valence_top_eV": 0.2, "mean_tensile_surface_stress_averaged_over_directions_N_per_m": 0.2, "outer_atoms_move_out_from_slab_middle_A": [{"Cd": -0.62, "Te": 0.19, "Hg": -0.68}, {"Cd": -0.73, "Te": 0.19, "Hg": -0.62}]}, "structure": {"cell": {"a": 15.299, "b": 4.614, "c": 7.979, "beta": 100.05}, "sites": [["Hg", "2a", 0, 0, 0], ["Hg", "2a", 0.25, 0, 0.7497], ["Cd", "2a", 0.5001, 0, 0.4996], ["Cd", "2a", 0.7501, 0, 0.2491], ["Te", "2a", 0.1878, 0, 0.0629], ["Te", "2a", 0.4376, 0, 0.812], ["Te", "2a", 0.6872, 0, 0.5613], ["Te", "2a", 0.9374, 0, 0.3134]], "relaxed_in": "r²SCAN+rVV10", "starting_structure": "a calculated one from the Alexandria database", "slab": {"atoms": 64, "thickness_A": 18.4, "surface_cell": {"a": 4.61, "b": 26.06, "gamma": 90.0}}}, "ground_state": {"method": "r²SCAN+rVV10", "program": "dft", "energy_above_hull_meV_per_atom": 5, "magnetic_order": "none"}, "notes_on_the_results": {"notes": ["The surface stress isn't converged with thickness: a thinner slab gives 0.0 N/m.", "The values leave out spin–orbit coupling, which takes the crystal's gap from 0.32 to 0.07 eV, and can move both band edges. If it inverts the bands, the real face may have states that cross the gap.", "Another cut of this face gives 0.31 J/m², as the mean of its two sides.", "The remaining notes are on the crystal's structure and ground state.", "In r²SCAN+rVV10, a gap as narrow as this crystal's is often half the real one, or less."]}, "run_times": {"this_property": ["The learned potential PET-OMat, first guess at the structure, which DFT may not use (8 atoms): 10 s on 4 vCPUs (Intel Xeon).", "The learned potential PET-OMat, screening and relaxations of candidate slabs, 4 runs (at most 128 atoms): from 28 s (1 face) to 2.8 min (16 faces) on 16 vCPUs, summing to 4.5 min.", "r²SCAN+rVV10 relaxation in a fixed cell, 9 runs (cell with vacuum): from 38 s (16 atoms, 15 k-points, 6 steps) to 3.7 min (64 atoms, 5 k-points, 8 steps) on 16 vCPUs (AMD EPYC), summing to 15 min.", "r²SCAN+rVV10 single point, 28 runs: from 17 s (8 atoms, 210 k-points) to 4.5 min (64 atoms, 36 k-points, cell with vacuum) on 16 vCPUs, summing to 44 min.", "r²SCAN+rVV10 single point, 4 runs: from 25 s (8 atoms, 120 k-points) to 42 s (16 atoms, 15 k-points, cell with vacuum) on 4 vCPUs (AMD EPYC), summing to 2.2 min.", "r²SCAN+rVV10 single point with band energies, 3 runs (64 atoms, cell with vacuum): from 3.6 min (14 k-points, bands at 13 k-points) to 4.5 min (8 k-points, bands at 17 k-points) on 16 vCPUs (AMD EPYC), summing to 12 min.", "r²SCAN+rVV10 single point with band energies, 2 runs (8 atoms, bands at 1 k-point): 14 s (64 k-points) and 17 s (80 k-points) on 4 vCPUs (AMD EPYC).", "HSE06 single point (8 atoms, 64 k-points): 17 s on 16 vCPUs (AMD EPYC).", "HSE06 single point, 2 runs (40 atoms, cell with vacuum): 30 min (6 k-points) and 36 min (4 k-points) on 32 vCPUs (AMD EPYC).", "HSE06 single point, 2 runs (cell with vacuum): 15 min (16 atoms, 15 k-points) and 75 min (40 atoms, 4 k-points) on 16 vCPUs (AMD EPYC).", "Together these used 80 vCPU-hours.", "These runs were for 7 cuts of its faces together."]}}